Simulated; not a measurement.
{"formula": "MnInO3", "space_group": "P2_1/m", "property": "relaxed structure and formation energy", "method": {"name": "r²SCAN+U (U = 1.7 eV on Mn)", "program": "dft", "known_error": "On oxides and halides with a U in our tests, it missed measured formation enthalpies by 0.03 eV per atom and volumes by 1% on average. Its competing phases and elements may have used any of our builds. Put on one zero, their energies agreed within 0.13 meV per atom in nine of ten, but about one magnetic run in fifty ended in another state."}, "notes": ["A learned potential took the relaxation's first steps, and DFT finished it. No distortion of lower symmetry was looked for, except any that an order of spins or orbitals brings, so the crystal may be unstable against one.", "The hull is built from a list of measured and predicted phases of these elements, in the same method. Most of those were relaxed by a learned potential and then loosely by DFT, which in a few left the potential's cell as it was.", "The energies of the metals with a U, and of O₂, F₂ and Cl₂, each have a shift that is fitted to measured formation enthalpies.", "A label such as O1 counts that element's sites, in the structure's order.", "The formation energy is relative to Mn's fitted energy, tetragonal In and O₂'s fitted energy.", "In our tests on oxides, the gap in r²SCAN with a U missed measured ones by 0.5 eV on average, and was about as often too wide as too narrow.", "r²SCAN+U can choose the wrong magnetic order, or give one to a crystal that really has none."], "caution": "Some of these results are doubtful; see the notes after them.", "values": {"formation_energy_eV_per_atom": -1.913, "energy_above_hull_meV_per_atom": 66, "band_gap_eV": 1.6, "gap_is_direct": false, "least_direct_gap_eV": 2.15, "density_g_per_cm3": 6.12, "volume_Å3_per_atom": 11.82, "magnetic_order": "antiferromagnetic", "kind_of_order_is_decided_in_this_method": true, "net_moment_μB_per_formula_unit": 0.0, "dimensions_of_bonding": 3, "is_polar": false, "nearest_neighbours_Å": {"Mn–O": 1.85, "In–O": 2.15}, "neighbours": {"Mn": "5 O (4 at 1.85 to 1.93 and 1 at 2.24 Å)", "In": "7 O (6 at 2.15 to 2.29 and 1 at 2.62 Å)", "O1": "1 Mn at 1.92 Å and 3 In (1 at 2.15 and 2 at 2.29 Å)", "O2": "1 Mn at 1.93 Å and 3 In (1 at 2.16 and 2 at 2.24 Å)", "O3": "3 Mn (2 at 1.85 and 1 at 2.24 Å, the nearest two 160° apart) and 1 In at 2.62 Å"}, "shortest_distances_of_other_pairs_Å": {"Mn–Mn": 3.12, "Mn–In": 3.33, "In–In": 3.34}, "lowest_mixture_of_other_formulas": [{"formula": "In2O3", "space_group": "Ia-3", "share_of_atoms": 0.5, "formation_energy_eV_per_atom": -1.94, "structure_is_from": "the Materials Project"}, {"formula": "Mn2O3", "space_group": "Pbca", "share_of_atoms": 0.5, "formation_energy_eV_per_atom": -2.018, "structure_is_from": "the Materials Project"}], "energy_above_that_mixture_meV_per_atom": 66}, "structure": {"cell": {"a": 5.64, "b": 3.634, "c": 5.953, "beta": 104.39}, "sites": [["Mn", "2e", 0.2233, 0.25, 0.4951], ["In", "2e", 0.7538, 0.25, 0.0282], ["O", "2e", 0.1452, 0.25, 0.1627], ["O", "2e", 0.3804, 0.25, 0.8228], ["O", "2e", 0.8222, 0.25, 0.4799]], "relaxed_in": "r²SCAN+U (U = 1.7 eV on Mn)", "before_relaxation": {"source": "a calculated one from the Alexandria database", "space_group": "P2_1/m", "cell": {"a": 5.758, "b": 3.698, "c": 6.023, "beta": 104.48}, "sites": [["Mn", "2e", 0.2209, 0.25, 0.4945], ["In", "2e", 0.754, 0.25, 0.0306], ["O", "2e", 0.1446, 0.25, 0.1607], ["O", "2e", 0.3828, 0.25, 0.8233], ["O", "2e", 0.8233, 0.25, 0.4761]]}}, "notes_on_the_results": {"notes": ["Through its 5 O, Mn shares edges with 2 Mn and 3 In, and corners with 2 Mn (Mn–O–Mn 160°) and 3 In. Through its 7 O, In shares edges with 3 Mn and 6 In, and corners with 3 Mn.", "Another structure of this formula, one from the Materials Project in space group P6_3cm, lies 65 meV per atom below the crystal. That structure has a formation energy of −1.978 eV per atom and 11.7 Å³ per atom, and is listed with 30 atoms in its primitive cell. On its own mesh of k-points, that structure's gap is 1.1 eV in r²SCAN+U (a full calculation may find another magnetic order, and a gap that differs by about 1 eV). The Materials Project or the COD lists a sample in that space group.", "Occupations of the d shells' natural orbitals, out of 1 for each spin, with U = 1.7 eV on Mn: Mn, majority 1.00, 0.99 × 2, 0.96, 0.46 and minority 0.26, 0.12, 0.10, 0.09, 0.07.", "The electrons with a U may settle in several states, and this is the lowest that a search found in this cell.", "The band gap is indirect, from a point near k = (0.5, 0.32, 0) to Γ. The least direct gap lies at Γ. Here k is in the reciprocal axes of the conventional cell."]}, "run_times": {"relaxation_and_ground_state": ["The learned potential PET-OMat, first guess at the structure, which DFT may not use (10 atoms): 11 s on 4 vCPUs (AMD EPYC).", "r²SCAN+U single point, 11 runs (10 atoms, spin-polarised): from 10 s (50 k-points, light settings) to 23 s (120 k-points, light settings) on 4 vCPUs (Intel Xeon), summing to 2.6 min.", "r²SCAN+U single point, 14 runs (spin-polarised): from 6 s (20 atoms, 60 k-points, light settings) to 35 s (20 atoms, 160 k-points) on 16 vCPUs (Intel Xeon), summing to 3.1 min.", "r²SCAN+U search for the lowest filling of the orbitals, 2 runs (10 atoms, 24 k-points, spin-polarised, light settings): 15 to 23 s each on 4 vCPUs (Intel Xeon).", "r²SCAN+U relaxation, 3 runs (spin-polarised): from 12 s (10 atoms, 150 k-points, 7 steps) to 28 s (20 atoms, 48 k-points, 7 steps) on 16 vCPUs (Intel Xeon), summing to 53 s.", "r²SCAN+U single point with band energies, 2 runs (10 atoms, 320 k-points, spin-polarised): 20 s (bands at 14 k-points) and 33 s (bands at 155 k-points) on 16 vCPUs (Intel Xeon).", "Together these used 91 vCPU-minutes."]}}